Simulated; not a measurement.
{"formula": "La2Ni4InGa", "space_group": "P-3m1", "property": "Bader charges", "method": {"name": "r²SCAN, with Bader's analysis of the density", "program": "our DFT code", "known_error": "In our tests on over 100 crystals, our DFT code's and VASP's mean charges of an element differed by 0.01 e in the median, and by about 0.3 e at most, in perchlorates, where our DFT code's match a calculation with all the electrons."}, "notes": ["Sites are numbered by element in the order of the structure's list, and are given only where an element's atoms differ by 0.05 e or more.", "A Bader charge is not an oxidation state: in a salt it's usually smaller, and in an alloy it also counts how the atoms share the space.", "Our own script averages the atoms' charges, and gives any maximum of the density on a bond between two like atoms of a non-metal or metalloid to those atoms.", "Electrons between the atoms, as in an electride, count as an atom's unless the density has a maximum there."], "structure": {"cell": {"a": 4.321, "c": 9.49}, "sites": [["La", "2d", "1/3", "2/3", 0.255], ["Ni", "2d", "1/3", "2/3", 0.5402], ["Ni", "2d", "1/3", "2/3", 0.9508], ["In", "1a", 0, 0, 0], ["Ga", "1b", 0, 0, 0.5]], "relaxed_in": "r²SCAN", "starting_structure": "a calculated one from the Open Quantum Materials Database"}, "values": {"mean_charges_e": {"La": 1.4, "Ni": -0.63, "In": -0.08, "Ga": -0.2}, "charges_of_unlike_sites_e": {"Ni1": -0.6, "Ni2": -0.66}, "mean_basin_volumes_Å3": {"La": 23.0, "Ni": 16.8, "In": 21.2, "Ga": 18.9}}, "ground_state": {"method": "r²SCAN", "program": "our DFT code", "energy_above_hull_meV_per_atom": 72, "magnetic_order": "none"}, "run_times": {"this_property": ["Our DFT code, r²SCAN single point with Bader charges (8 atoms, 576 k-points): 31 s on 4 vCPUs (AMD EPYC)."]}}